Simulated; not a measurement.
{"formula": "CsKAu4P2", "space_group": "I-4m2", "property": "electric field gradients and quadrupole couplings", "method": {"name": "r²SCAN+rVV10", "program": "dft", "known_error": "These runs use's own PAW data, which differ from the ground state's."}, "notes": ["The gradients are for atoms at rest. Vzz is the tensor's principal value of largest size. A coupling is the size of eQVzz/h, for the isotope's tabulated quadrupole moment Q (Stone, IAEA, INDC(NDS)-0833, 2021). A site's number counts its element's sites in the structure's order.", "Spin–orbit coupling is left out, which can move the gradients at and beside Au. In our tests it moved some heavy elements' by next to nothing, and Bi's in Bi₂Se₃ by over half.", "The remaining notes are on the crystal's structure and ground state.", "With spin–orbit coupling a gap in r²SCAN+rVV10 is usually too narrow, so it needn't be nearer the real one than the gap without."], "caution": "The crystal's structure or ground state is in some doubt; see the notes after the results.", "values": {"sites": {"Cs": {"Vzz_1e21_V_per_m2": 8.57, "asymmetry": 0.0, "isotope": "133Cs", "quadrupole_coupling_size_MHz": 0.71, "highest_NQR_line_MHz": 0.152}, "K": {"Vzz_1e21_V_per_m2": 1.46, "asymmetry": 0.0, "isotope": "39K", "quadrupole_coupling_size_MHz": 2.12, "highest_NQR_line_MHz": 1.06}, "Au": {"Vzz_1e21_V_per_m2": -57.6, "asymmetry": 0.53, "Vzz_axis": "towards a neighbouring P", "isotope": "197Au", "quadrupole_coupling_size_MHz": 761, "highest_NQR_line_MHz": 398}, "P1": {"Vzz_1e21_V_per_m2": 1.64, "asymmetry": 0.0}, "P2": {"Vzz_1e21_V_per_m2": 0.7, "asymmetry": 0.0}}}, "structure": {"cell": {"a": 5.853, "c": 14.529}, "sites": [["Cs", "2a", 0, 0, 0], ["K", "2c", 0, 0.5, 0.25], ["Au", "8i", 0.2475, 0, 0.3735], ["P", "2b", 0, 0, 0.5], ["P", "2d", 0, 0.5, 0.75]], "relaxed_in": "r²SCAN+rVV10", "starting_structure": "a calculated one from the Open Quantum Materials Database"}, "ground_state": {"method": "r²SCAN+rVV10", "program": "dft", "energy_above_hull_meV_per_atom": 49, "magnetic_order": "none"}, "notes_on_the_results": {"notes": ["By Löwdin's projections in the DFT code, Au's d orbitals hold 9.67 electrons, and dxy + dx²−y² − (dxz + dyz)/2 − dz² is +0.21, with z along the axis of Vzz. These counts move charge from anions to cations, so they compare only between sites with like neighbours, and to about 0.03 electron. A positive imbalance makes Vzz more positive, but uneven p orbitals, which aren't counted, often outweigh it.", "The gradient at Au is less sure than the known error says. Those of linear gold(I) were 11 to 38% too small, and those of square-planar gold(III) up to 1.9 mm/s off, most of all where the measured one is near zero.", "The remaining notes are on the crystal's structure and ground state.", "The crystal's relaxation began in space group I-4 with 8 atoms in the primitive cell, and ended within 0.03 Å of the higher symmetry of space group I-4m2.", "At its size, the gap in r²SCAN+rVV10 is typically 20 to 40% too narrow, by our tests, and can be under half the real one."]}, "run_times": {"this_property": ["r²SCAN+rVV10 single point with electric field gradients (8 atoms, 147 k-points): 45 s on 4 vCPUs (Intel Xeon).", "r²SCAN+rVV10 single point (8 atoms, 147 k-points): 35 s on 4 vCPUs (Intel Xeon).", "Together these used 5.3 vCPU-minutes."]}}